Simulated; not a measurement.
{"material": "amorphous Ta₅₅Si₄₅ oxide", "nominal_atomic_percent": {"O": 69.47, "Si": 13.74, "Ta": 16.79}, "how_its_cells_were_made": "The learned potential PET-MAD-S 1.6 cooled 6 melts of about 99 atoms (starting temperature 4400 to 4500 K) at 97 to 99 K/ps, with its pressure corrected to DFT's, to 45% of their starting temperature, and then to 300 K in a few ps. VASP, in r²SCAN+rVV10 without spin, then relaxed each glass's atoms and volume at 0 K. Springs kept the hot anions from pairing. So fast a quench leaves more disorder than a real glass has, and the composition may really crystallise or unmix.", "cell": "Number 4 of 6. One cell's values scatter about the glass's.", "atoms_in_the_cell": {"O": 68, "Si": 14, "Ta": 16}, "structure": {"method": "A learned potential's quench, last relaxed in r²SCAN+rVV10 by our DFT code.", "cubic_cell_side_angstrom": 11.254, "positions_angstrom": {"O": [[8.62, 10.06, 10.52], [0.53, 0.43, 10.7], [9.9, 10.15, 2.82], [4.26, 0.15, 9.98], [0.96, 8.35, 7.05], [2.55, 2.5, 6.24], [7.42, 2.04, 2.43], [2.47, 10.18, 0.37], [4.06, 8.78, 8.9], [10.02, 9.57, 5.27], [2.8, 6.88, 6.09], [7.59, 2.63, 7.61], [5.01, 2.89, 6.9], [9.83, 7.57, 3.45], [6.36, 9.71, 8.87], [7.88, 8.66, 6.93], [0.53, 6.2, 4.75], [10.06, 2.1, 3.16], [7.57, 9.6, 1.69], [11.01, 9.52, 0.51], [0.21, 3.45, 10.78], [4.72, 9.31, 6.34], [5.61, 0.32, 6.88], [4.81, 9.55, 3.41], [5.91, 4.49, 2.34], [9.67, 1.96, 9.06], [8.16, 5.71, 2.78], [4.67, 6.08, 9.72], [2.97, 11.13, 7.66], [8.08, 0.93, 5.49], [0.41, 0.97, 5.09], [7.57, 7.56, 9.54], [9.27, 0.9, 0.97], [5.44, 8.41, 0.0], [6.02, 7.22, 2.23], [8.58, 10.88, 7.76], [2.34, 5.01, 10.4], [5.6, 1.13, 4.44], [7.31, 5.7, 0.41], [1.22, 1.96, 8.23], [6.6, 3.39, 4.86], [1.44, 1.82, 2.83], [9.97, 3.73, 7.1], [2.39, 6.84, 8.65], [3.31, 4.48, 7.99], [6.79, 9.88, 5.07], [3.02, 0.0, 5.17], [3.09, 1.43, 0.74], [0.79, 8.66, 3.48], [1.2, 9.44, 9.48], [2.25, 3.85, 1.44], [0.64, 5.65, 7.21], [5.09, 6.85, 4.9], [7.56, 7.36, 4.74], [10.16, 8.83, 8.53], [4.93, 10.76, 1.16], [1.64, 6.83, 1.11], [4.05, 2.54, 2.87], [8.64, 4.3, 9.36], [3.75, 4.58, 5.33], [0.37, 3.5, 4.69], [9.29, 5.48, 5.12], [5.85, 7.17, 7.54], [0.23, 5.23, 2.35], [2.92, 6.36, 3.51], [0.35, 10.86, 7.38], [9.08, 3.47, 1.03], [10.46, 5.84, 11.18]], "Si": [[6.76, 5.83, 1.96], [8.98, 2.14, 1.98], [8.71, 6.54, 4.05], [0.35, 9.41, 8.09], [10.5, 9.03, 3.81], [2.7, 2.41, 1.98], [1.67, 6.92, 7.22], [1.01, 10.12, 10.92], [3.65, 6.15, 4.96], [0.27, 2.07, 3.91], [3.62, 3.64, 6.65], [3.21, 5.57, 9.19], [3.69, 0.0, 0.26], [8.97, 3.16, 8.21]], "Ta": [[1.06, 5.07, 0.57], [5.79, 9.09, 1.72], [8.92, 4.89, 11.1], [1.15, 6.79, 3.03], [0.17, 1.95, 9.7], [8.32, 9.2, 8.83], [6.2, 8.01, 5.94], [9.3, 10.29, 1.0], [6.51, 1.93, 6.23], [1.72, 0.8, 6.55], [4.59, 10.48, 8.35], [8.43, 10.4, 5.97], [10.93, 4.85, 5.78], [5.61, 7.72, 9.44], [4.76, 10.67, 4.93], [5.89, 2.81, 3.26]]}}, "density": {"method": "The volume that VASP's r²SCAN+rVV10 gave after the learned potential's quench.", "known_error": "It was 4% from the measured density (root mean square) in 45 oxide glasses and dense films.", "g_per_cm3": 5.1}, "thermal_conductivity": {"method": "Calculated by the harmonic theory of Allen and Feldman, in r²SCAN+rVV10 without spin, by our plane-wave PAW DFT code. That relaxed the cell's atoms again at its volume, to 0.003 eV/Å, and found its force constants by perturbation theory, at 500 eV and Γ. They were interpolated to 4×4×4 wavevectors, with the long-ranged forces of the Born charges. A mode's diffusivity sums its couplings to the others by the heat flux, and we gave that sum's delta function a Gaussian's standard deviation of 1.3 meV, which is four spacings of the lower half of the modes. The modes have Bose–Einstein statistics, and the structure is frozen at every temperature. Anharmonicity, the long free paths of sound waves, any electrons' heat and a film's interfaces are left out.", "known_error": "It usually reads low, and it failed its check on films. For about 55 bulk oxide glasses at room temperature, it gave a median 0.8 of the measured value, and 0.65 to 1.1 for eight in ten. About a quarter of those were measured as diffusivities, which we multiplied by our own heat capacities. For 19 oxide and nitride films the median was 0.8 too, but that range was 0.5 to 1.6, and it predicted the changes between one laboratory's films no better than assuming none. In–Zn and In–Ga–Zn oxides read 0.45 to 0.75, and no oxide of Hf or Zr could be checked. Other temperatures are nearly unchecked, and the cold values can be much lower still, as Si₃N₄'s was at 100 K.", "at_300_k_w_per_m_k": 0.624, "along_x_y_and_z_at_300_k_w_per_m_k": [0.631, 0.552, 0.69], "by_temperature_w_per_m_k": {"100 K": 0.341, "150 K": 0.451, "200 K": 0.526, "250 K": 0.581, "300 K": 0.624, "400 K": 0.685, "500 K": 0.724, "600 K": 0.75}}, "dielectric_response": {"method": "Perturbation theory in r²SCAN+rVV10 by our DFT code, on a shifted 2×2×2 mesh, with the ions' part from the harmonic modes at Γ. One soft mode can dominate that part in a cell.", "known_error": "These weren't themselves checked against measurements. In 356 oxide cells both constants were a median 2% above those of a method in VASP, whose static constant erred by about 25% against measured oxides. That one was 1.6 to 1.8 times too high for five of nine films with much La or Zr, and only 0.4 to 0.6 of the four highest measured constants, those of Nb₂O₅, SrTa₂O₆, LaLuO₃ and a bismuth borate.", "electronic_dielectric_constant": 3.15, "static_dielectric_constant": 8.98, "mean_born_charges_e": {"O": -2.08, "Si": 3.86, "Ta": 5.47}}, "run_times": ["r²SCAN+rVV10 relaxation, perturbation theory with a field and Allen–Feldman sums in our DFT code (98 atoms): 449 s on 16 vCPUs (AMD EPYC)."]}